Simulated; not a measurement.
{"material": "amorphous SiO₂/largely crystalline HfO₂ with an oxide layer of 50% Sc and 50% Zr", "family": "dipole layers between amorphous silica and largely crystalline hafnia", "design": {"dopant": "Sc", "codopant": "Zr", "share": 50}, "added_cations_1e14_per_cm2": {"Sc": 3.63, "Zr": 3.63}, "method": "Learned potentials made this structure. NEP89 quenched the two films, and PET-MAD relaxed them, and then, with every mass set to 25 u, melted the middle of the stack at 5000 K, held it at 3200 K for 4.5 ps, cooled it to 1400 K in 9 ps and then to 100 K, and relaxed it. r²SCAN at 500 eV (PAW, Γ point, dipole correction) then relaxed it for up to 12 steps, towards 0.12 eV/Å. Atoms tagged 0 stayed where the potentials put them, and those tagged 2 moved as one body. The undoped stacks' and crystalline oxides' values were calculated beforehand in the DFT code, with the same PAW files. A threshold shift is the vacuum step of a blank, which is the same stack with a layer of HfO₂, less this stack's.", "check_against_measurements": "This method missed its check: for six elements, differences between mean shifts were 0.32 V off, where 0.25 was allowed and predicting no change gives 0.44. That supports a large change's direction, and not its size. The other quantities are unchecked. Measured with Sc alone, in other stacks: −0.05 V for a whole film of its oxide, with fixed charge taken out (Adachi et al., ECS Transactions 11(4), 157, 2007). No measured shift was compared for Zr.", "limits": "There is no silicon channel, gate metal or fixed charge, and the layer was put at the interface by hand. The potentials have no explicit long-range electrostatics. PET-MAD's energies favour large dipoles more than r²SCAN's do, so it probably exaggerates differences between layers. The slab's free faces can set its gap. The melt's height is fixed by an assumed volume for each oxide, which the added thickness mostly repeats.", "note": "This is one small glass. Its step scatters from glass to glass by 0.6 to 1.2 V, depending on the layer, so only the mean of many is a prediction. A state's shares are as the DFT code divides it among the atoms, and another division would give other shares.", "zero_of_the_shifts": "The blank only adds HfO₂ to HfO₂, which should shift nothing, yet its vacuum step lies 0.26 ± 0.05 V from that of the stack with no layer, for an unknown cause. So the zero of these shifts is unsure by about that much, and those from the blank were mostly more negative than the measured ones. This layer's mean shift is negative from the blank and positive from the stack with no layer, so the calculation doesn't show which way it moves a threshold.", "threshold_shift_of_all_cells_V": {"mean": -0.01, "standard_error": 0.059, "cells": 127, "mean_from_the_stack_with_no_layer": 0.251}, "r2SCAN": {"vacuum_step_hafnia_less_silica_eV": -1.594, "slab_gap_eV": 4.199, "highest_filled_state_shares": {"Si": 0.0, "O": 0.95, "Hf": 0.05, "Zr": 0.0, "Sc": 0.0}, "lowest_empty_state_shares": {"Si": 0.01, "O": 0.37, "Hf": 0.38, "Zr": 0.17, "Sc": 0.07}, "threshold_shift_V": 0.202, "largest_force_left_eV_per_angstrom": 0.095, "dopants": {"Sc": {"effective_coordination_number": 4.65, "oxygen_bond_angstrom": 2.072, "share_of_its_oxygens_on_Si": 0.39, "share_of_its_oxygens_on_Hf": 0.72}, "Zr": {"effective_coordination_number": 4.85, "oxygen_bond_angstrom": 2.055, "share_of_its_oxygens_on_Si": 0.33, "share_of_its_oxygens_on_Hf": 0.67}}, "Si_O_Si_bridges": 41, "oxygens_on_one_Si": 14, "O_O_bonds": 0}, "structure_from_the_learned_potentials": {"cell_angstrom": [10.5, 10.5, 29.0], "elements": "Si O O O O O O O O O Si Si O Si O O O O O Si O O Si Si Si O O Si O O O O O Si Si Si Si O O O Si O Si O O Si O Si O O O O O O O Si Si O O Si O Si Si O O Si O O O O O Si Hf Hf O Hf Hf O O O Hf O Hf O O O O O O O O O O O Hf Hf O O O O O O O O O O O Hf O O O Hf O Hf Hf O Hf O O Hf O Hf Hf O O Hf O O Hf O O Hf Hf O Hf O O O Hf O Hf O O Hf O Zr O Zr O O O Zr Sc Zr O O O Sc O O O Sc O Sc O O", "tags": "0100100000001111101000011001101000111101010101101010101100100110000111101112121222122222222111221122211212211212121112121222111221112121111212211111111111111111111111", "positions_angstrom": [[1.001, 0.464, 6.361], [1.179, 9.531, 10.071], [0.733, 9.462, 5.734], [10.414, 1.648, 6.02], [4.044, 9.984, 10.192], [9.079, 9.995, 8.698], [3.467, 5.588, 7.573], [7.79, 6.24, 5.373], [2.524, 7.428, 5.748], [0.857, 7.606, 7.686], [3.625, 1.691, 6.825], [9.263, 5.832, 5.956], [10.199, 3.83, 10.752], [5.053, 9.108, 14.093], [8.744, 7.089, 15.286], [5.785, 4.453, 11.047], [0.198, 9.196, 15.115], [1.061, 4.887, 7.923], [9.37, 2.136, 12.683], [0.24, 6.236, 8.316], [2.949, 3.075, 7.311], [9.174, 3.035, 8.053], [0.988, 7.881, 6.084], [4.734, 5.277, 15.001], [2.473, 3.69, 11.303], [4.939, 6.402, 5.425], [7.831, 2.153, 5.995], [9.524, 2.368, 11.101], [0.123, 6.281, 9.957], [4.55, 7.909, 7.505], [5.092, 1.929, 10.228], [6.599, 3.22, 8.053], [0.977, 0.293, 7.967], [2.572, 4.368, 8.186], [6.679, 5.696, 10.514], [0.097, 10.473, 9.283], [0.14, 5.299, 11.273], [7.359, 9.073, 10.564], [10.41, 6.859, 5.363], [5.875, 6.144, 15.845], [3.802, 6.824, 6.54], [8.046, 2.451, 10.349], [9.294, 2.764, 6.429], [7.814, 4.927, 9.63], [5.089, 1.95, 6.157], [7.138, 8.258, 11.954], [2.79, 3.92, 9.733], [7.906, 3.385, 9.03], [1.585, 2.483, 11.892], [3.947, 0.714, 8.058], [5.68, 8.568, 12.674], [9.305, 6.053, 7.58], [10.299, 1.198, 10.29], [6.349, 5.993, 7.535], [1.783, 5.127, 11.757], [5.36, 2.955, 11.45], [7.565, 9.588, 9.029], [6.233, 4.165, 5.598], [2.431, 10.234, 12.257], [6.339, 5.727, 5.928], [6.504, 0.295, 8.803], [4.928, 0.571, 9.338], [2.627, 9.398, 10.858], [2.498, 0.951, 5.913], [7.126, 8.416, 8.01], [6.422, 2.822, 6.466], [9.533, 4.225, 5.703], [7.288, 6.644, 11.695], [5.743, 6.815, 9.754], [3.843, 3.215, 12.092], [3.624, 8.373, 14.532], [5.906, 7.376, 8.24], [2.084, 2.741, 19.442], [0.277, 5.589, 18.284], [1.903, 4.115, 17.886], [8.862, 7.027, 23.208], [5.239, 10.492, 19.431], [1.858, 8.281, 21.624], [3.59, 2.381, 14.825], [1.861, 0.306, 21.818], [3.611, 9.693, 22.107], [5.361, 8.281, 21.626], [8.724, 9.006, 14.817], [0.114, 5.877, 23.632], [3.611, 3.07, 23.579], [8.861, 5.554, 21.822], [0.111, 8.317, 23.58], [5.359, 3.03, 21.622], [7.107, 3.069, 23.578], [7.11, 8.319, 23.583], [3.612, 0.63, 23.632], [3.529, 9.465, 19.919], [3.62, 4.236, 19.914], [5.82, 9.919, 17.607], [3.611, 4.442, 22.107], [0.111, 9.692, 22.11], [4.121, 7.386, 17.591], [5.456, 4.394, 17.887], [0.112, 3.068, 23.577], [7.11, 0.63, 23.637], [1.861, 3.032, 21.622], [7.277, 7.403, 18.303], [0.187, 4.267, 19.953], [3.612, 5.879, 23.635], [0.148, 9.589, 19.902], [8.86, 8.281, 21.626], [5.363, 0.306, 21.818], [2.092, 3.076, 16.042], [6.536, 1.583, 18.945], [5.36, 5.556, 21.819], [0.603, 3.973, 15.166], [7.11, 9.692, 22.112], [9.08, 1.761, 17.896], [1.862, 7.026, 23.206], [9.036, 3.156, 19.435], [7.045, 9.656, 20.032], [7.504, 0.7, 17.22], [8.86, 0.305, 21.823], [1.514, 9.202, 17.645], [5.362, 1.777, 23.206], [10.16, 7.167, 19.261], [8.861, 1.777, 23.207], [5.36, 7.027, 23.208], [7.109, 5.88, 23.632], [0.308, 1.74, 19.711], [5.895, 7.84, 16.981], [3.926, 1.688, 19.392], [0.112, 0.629, 23.633], [1.862, 1.778, 23.206], [1.696, 1.652, 17.534], [8.91, 9.672, 17.77], [1.835, 8.333, 19.461], [7.11, 4.443, 22.107], [1.113, 1.549, 14.707], [0.112, 4.442, 22.107], [9.031, 4.523, 17.92], [7.243, 4.018, 20.019], [9.903, 5.706, 12.631], [8.597, 8.413, 19.366], [1.864, 5.556, 21.816], [10.051, 5.715, 14.649], [3.607, 8.32, 23.578], [8.86, 3.031, 21.624], [5.445, 3.239, 19.472], [2.857, 7.866, 11.228], [2.483, 1.36, 13.293], [0.637, 6.508, 16.518], [1.656, 8.108, 15.734], [3.456, 4.874, 15.979], [1.31, 6.863, 14.143], [8.616, 4.136, 15.028], [0.197, 0.365, 18.221], [2.844, 6.89, 12.887], [5.586, 2.026, 14.527], [8.439, 0.53, 15.355], [5.733, 4.021, 14.788], [2.104, 6.46, 19.004], [7.137, 4.377, 16.353], [4.285, 5.816, 13.586], [6.182, 2.282, 12.656], [6.301, 8.892, 15.192], [9.63, 2.355, 14.563], [4.707, 0.206, 14.032], [3.641, 5.463, 18.029], [8.298, 8.803, 12.948], [6.65, 2.238, 16.244]]}, "structure_after_r2SCAN": {"cell_angstrom": [10.5, 10.5, 29.0], "elements": "Si O O O O O O O O O Si Si O Si O O O O O Si O O Si Si Si O O Si O O O O O Si Si Si Si O O O Si O Si O O Si O Si O O O O O O O Si Si O O Si O Si Si O O Si O O O O O Si Hf Hf O Hf Hf O O O Hf O Hf O O O O O O O O O O O Hf Hf O O O O O O O O O O O Hf O O O Hf O Hf Hf O Hf O O Hf O Hf Hf O O Hf O O Hf O O Hf Hf O Hf O O O Hf O Hf O O Hf O Zr O Zr O O O Zr Sc Zr O O O Sc O O O Sc O Sc O O", "tags": "0100100000001111101000011001101000111101010101101010101100100110000111101112121222122222222111221122211212211212121112121222111221112121111212211111111111111111111111", "positions_angstrom": [[1.001, 0.464, 6.361], [1.168, 9.506, 10.052], [0.733, 9.462, 5.734], [10.414, 1.648, 6.02], [4.042, 10.01, 10.199], [9.079, 9.995, 8.698], [3.467, 5.588, 7.573], [7.79, 6.24, 5.373], [2.524, 7.428, 5.748], [0.857, 7.606, 7.686], [3.625, 1.691, 6.825], [9.263, 5.832, 5.956], [10.261, 3.797, 10.694], [5.103, 9.129, 13.939], [8.844, 7.144, 15.203], [5.808, 4.448, 10.988], [0.346, 9.249, 14.888], [1.061, 4.887, 7.923], [9.431, 2.138, 12.63], [0.24, 6.236, 8.316], [2.949, 3.075, 7.311], [9.174, 3.035, 8.053], [0.988, 7.881, 6.084], [4.86, 5.304, 14.759], [2.517, 3.638, 11.269], [4.939, 6.402, 5.425], [7.831, 2.153, 5.995], [9.55, 2.359, 11.052], [0.149, 6.283, 9.95], [4.55, 7.909, 7.505], [5.079, 1.947, 10.178], [6.599, 3.22, 8.053], [0.977, 0.293, 7.967], [2.572, 4.368, 8.186], [6.705, 5.695, 10.488], [0.094, 10.451, 9.268], [0.175, 5.266, 11.228], [7.382, 9.06, 10.535], [10.41, 6.859, 5.363], [5.995, 6.181, 15.594], [3.802, 6.824, 6.54], [8.057, 2.45, 10.34], [9.294, 2.764, 6.429], [7.848, 4.931, 9.614], [5.089, 1.95, 6.157], [7.186, 8.232, 11.901], [2.839, 3.927, 9.717], [7.906, 3.385, 9.03], [1.695, 2.356, 11.783], [3.947, 0.714, 8.058], [5.708, 8.562, 12.538], [9.305, 6.053, 7.58], [10.304, 1.18, 10.259], [6.349, 5.993, 7.535], [1.803, 5.058, 11.742], [5.388, 2.958, 11.393], [7.565, 9.588, 9.029], [6.233, 4.165, 5.598], [2.427, 10.071, 12.262], [6.339, 5.727, 5.928], [6.504, 0.295, 8.803], [4.932, 0.57, 9.325], [2.63, 9.352, 10.797], [2.498, 0.951, 5.913], [7.126, 8.416, 8.01], [6.422, 2.822, 6.466], [9.533, 4.225, 5.703], [7.33, 6.62, 11.672], [5.756, 6.816, 9.753], [3.896, 3.23, 12.076], [3.705, 8.365, 14.396], [5.906, 7.376, 8.24], [2.297, 2.768, 19.207], [0.485, 5.63, 18.081], [2.095, 4.153, 17.67], [9.094, 7.053, 22.945], [5.452, 10.536, 19.208], [2.09, 8.308, 21.361], [3.714, 2.355, 14.716], [2.094, 0.333, 21.555], [3.843, 9.72, 21.844], [5.593, 8.308, 21.363], [8.885, 9.045, 14.682], [0.346, 5.904, 23.368], [3.843, 3.097, 23.316], [9.093, 5.581, 21.559], [0.343, 8.343, 23.317], [5.592, 3.057, 21.359], [7.339, 3.096, 23.315], [7.343, 8.346, 23.32], [3.844, 0.657, 23.369], [3.754, 9.499, 19.664], [3.838, 4.273, 19.662], [6.028, 9.943, 17.402], [3.844, 4.468, 21.844], [0.343, 9.718, 21.847], [4.327, 7.425, 17.409], [5.631, 4.418, 17.634], [0.344, 3.095, 23.314], [7.342, 0.656, 23.374], [2.094, 3.058, 21.359], [7.476, 7.405, 18.074], [0.408, 4.289, 19.717], [3.844, 5.906, 23.372], [0.389, 9.639, 19.647], [9.092, 8.308, 21.363], [5.595, 0.332, 21.555], [2.232, 3.122, 15.843], [6.766, 1.625, 18.737], [5.592, 5.582, 21.556], [0.728, 4.012, 14.978], [7.343, 9.719, 21.849], [9.318, 1.798, 17.623], [2.095, 7.053, 22.943], [9.254, 3.187, 19.177], [7.29, 9.702, 19.774], [7.706, 0.74, 17.035], [9.092, 0.332, 21.56], [1.712, 9.228, 17.394], [5.594, 1.804, 22.943], [10.386, 7.222, 19.038], [9.093, 1.804, 22.944], [5.593, 7.054, 22.945], [7.342, 5.907, 23.369], [0.517, 1.77, 19.469], [6.078, 7.869, 16.769], [4.152, 1.728, 19.158], [0.344, 0.656, 23.37], [2.094, 1.805, 22.942], [1.936, 1.676, 17.34], [9.118, 9.689, 17.501], [2.062, 8.367, 19.205], [7.342, 4.469, 21.844], [1.229, 1.571, 14.611], [0.344, 4.469, 21.844], [9.26, 4.555, 17.699], [7.461, 4.066, 19.754], [9.914, 5.699, 12.552], [8.796, 8.43, 19.098], [2.096, 5.583, 21.553], [10.143, 5.747, 14.542], [3.839, 8.347, 23.314], [9.092, 3.058, 21.361], [5.664, 3.28, 19.229], [2.894, 7.795, 11.011], [2.596, 1.261, 13.207], [0.781, 6.534, 16.312], [1.802, 8.135, 15.498], [3.584, 4.928, 15.742], [1.391, 6.893, 13.938], [8.736, 4.176, 14.882], [0.42, 0.393, 17.971], [2.914, 6.854, 12.684], [5.698, 2.012, 14.403], [8.553, 0.562, 15.158], [5.829, 4.013, 14.595], [2.308, 6.488, 18.773], [7.232, 4.428, 16.135], [4.416, 5.84, 13.344], [6.261, 2.256, 12.541], [6.366, 8.955, 15.007], [9.75, 2.391, 14.486], [4.719, 0.217, 13.84], [3.828, 5.496, 17.793], [8.368, 8.788, 12.852], [6.822, 2.278, 16.074]]}, "run_times": ["melt and quench of 2 cells with the learned potential PET-MAD, 64 runs (166 atoms): 2,042 to 5,586 s each on 4 vCPUs (AMD EPYC, Intel Xeon).", "r²SCAN relaxation, 128 runs (166 atoms): 121 to 901 s each on 16 vCPUs (AMD EPYC, Intel Xeon).", "HSE06 single point, 4 runs (166 atoms): 577 to 1,641 s each on 16 vCPUs (AMD EPYC, Intel Xeon)."]}